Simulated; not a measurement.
{"formula": "Sn2Se2S", "space_group": "Immm", "property": "Bader charges", "method": {"name": "r²SCAN+rVV10, with Bader's analysis of the density", "program": "our DFT code", "known_error": "In our tests on over 100 crystals, our DFT code's and VASP's mean charges of an element differed by 0.01 e in the median, and by about 0.3 e at most, in perchlorates, where our DFT code's match a calculation with all the electrons."}, "notes": ["A Bader charge is not an oxidation state: in a salt it's usually smaller, and in an alloy it also counts how the atoms share the space.", "Our own script averages the atoms' charges, and gives any maximum of the density on a bond between two like atoms of a non-metal or metalloid to those atoms.", "Electrons between the atoms, as in an electride, count as an atom's unless the density has a maximum there.", "The values leave out spin–orbit coupling."], "values": {"mean_charges_e": {"Sn": 1.19, "Se": -0.74, "S": -0.9}, "mean_basin_volumes_Å3": {"Sn": 18.9, "Se": 31.0, "S": 27.8}}, "structure": {"cell": {"a": 3.856, "b": 5.782, "c": 11.444}, "sites": [["Sn", "4i", 0, 0, 0.1637], ["Se", "4j", 0.5, 0, 0.3353], ["S", "2b", 0, 0.5, 0.5]], "relaxed_in": "r²SCAN+rVV10", "starting_structure": "a calculated one from the Alexandria database"}, "ground_state": {"method": "r²SCAN+rVV10", "program": "our DFT code", "energy_above_hull_meV_per_atom": 90, "magnetic_order": "none"}, "run_times": {"this_property": ["Our DFT code, r²SCAN+rVV10 single point with Bader charges (5 atoms, 648 k-points): 20 s on 4 vCPUs (AMD EPYC)."]}}